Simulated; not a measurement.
{"material": "amorphous SiO₂/largely crystalline HfO₂ with an oxide layer of 50% Ga and 50% Yb", "family": "dipole layers between amorphous silica and largely crystalline hafnia", "design": {"dopant": "Ga", "codopant": "Yb", "share": 50}, "added_cations_1e14_per_cm2": {"Ga": 3.63, "Yb": 3.63}, "method": "Learned potentials made this structure. NEP89 quenched the two films, and PET-MAD relaxed them, and then, with every mass set to 25 u, melted the middle of the stack at 5000 K, held it at 3200 K for 4.5 ps, cooled it to 1400 K in 9 ps and then to 100 K, and relaxed it. r²SCAN in VASP at 420 eV (PAW, Γ point, dipole correction) then relaxed it for up to 12 steps, towards 0.12 eV/Å. Atoms tagged 0 stayed where the potentials put them, and those tagged 2 moved as one body. A threshold shift is the vacuum step of a blank, which is the same stack with a layer of HfO₂, less this stack's. The learned potential is poor for open 4f shells, so it melted Lu in place of Yb, and only the DFT relaxation tells the two apart. There Yb is trivalent, with its 4f electrons held in the core, so their levels are left out of the gap. Our DFT code has no PAW file of Eu, Gd or Yb with 4f in the core, so VASP calculated these cells. The undoped ones are our DFT code's.", "check_against_measurements": "This method missed its check: for six elements, differences between mean shifts were 0.32 V off, where 0.25 was allowed and predicting no change gives 0.44. That supports a large change's direction, and not its size. The other quantities are unchecked. No measured shift was compared for Ga. No measured shift was compared for Yb.", "limits": "There is no silicon channel, gate metal or fixed charge, and the layer was put at the interface by hand. The potentials have no explicit long-range electrostatics. PET-MAD's energies favour large dipoles more than r²SCAN's do, so it probably exaggerates differences between layers. The slab's free faces can set its gap. The melt's height is fixed by an assumed volume for each oxide, which the added thickness mostly repeats.", "note": "This is one small glass. Its step scatters from glass to glass by 0.6 to 1.2 V, depending on the layer, so only the mean of many is a prediction. A state's shares are of its weight inside VASP's PAW spheres, and another division would give other shares.", "zero_of_the_shifts": "The blank only adds HfO₂ to HfO₂, which should shift nothing, yet its vacuum step lies 0.26 ± 0.05 V from that of the stack with no layer, for an unknown cause. So the zero of these shifts is unsure by about that much, and those from the blank were mostly more negative than the measured ones.", "threshold_shift_of_all_cells_V": {"mean": 0.029, "standard_error": 0.077, "cells": 128, "mean_from_the_stack_with_no_layer": 0.294}, "r2SCAN": {"vacuum_step_hafnia_less_silica_eV": 0.342, "slab_gap_eV": 3.838, "highest_filled_state_shares": {"Si": 0.0, "O": 0.92, "Hf": 0.06, "Ga": 0.0, "Yb": 0.01}, "lowest_empty_state_shares": {"Si": 0.06, "O": 0.42, "Hf": 0.13, "Ga": 0.32, "Yb": 0.06}, "threshold_shift_V": -0.738, "largest_force_left_eV_per_angstrom": 0.088, "dopants": {"Ga": {"effective_coordination_number": 4.09, "oxygen_bond_angstrom": 1.883, "share_of_its_oxygens_on_Si": 0.31, "share_of_its_oxygens_on_Hf": 0.69}, "Yb": {"effective_coordination_number": 5.73, "oxygen_bond_angstrom": 2.252, "share_of_its_oxygens_on_Si": 0.17, "share_of_its_oxygens_on_Hf": 0.83}}, "Si_O_Si_bridges": 43, "oxygens_on_one_Si": 10, "O_O_bonds": 0}, "structure_from_the_learned_potentials": {"cell_angstrom": [10.5, 10.5, 30.0], "elements": "Si O O Si Si Si Si O O Si Si O Si O O O O O O Si O O Si O O O O Si O Si O Si O O O O O O Si O O O Si O Si O Si Si O Si O Si Si O O Si O O O O O O O Si O Si O O O O O O O O O O Hf O O O O O O Hf Hf O Hf Hf Hf Hf O Hf O O Hf Hf Hf O O O O O O Hf Hf O O O O O O O Hf O O Hf O O O O O Hf O Hf O O O O O O O Hf O Hf O Hf Hf O O O Hf O Hf Hf O O Ga O Ga O O O O O O Ga Yb O O Yb Yb Yb Ga O", "tags": "11100111110010101000110110011010100010101011100001110010100110110111010111121121121111111211121121112122112111212211122121112212122112112111221111111111111111111111", "positions_angstrom": [[1.142, 1.429, 14.036], [4.41, 4.35, 10.734], [3.137, 8.28, 11.575], [3.596, 3.694, 6.7], [5.059, 10.08, 8.52], [7.484, 4.726, 12.228], [3.381, 5.35, 18.365], [9.485, 10.205, 12.39], [10.451, 2.438, 13.565], [1.657, 7.592, 11.64], [6.963, 6.134, 8.287], [6.933, 4.547, 8.578], [9.72, 9.464, 10.998], [4.485, 0.013, 5.31], [7.082, 1.12, 14.12], [4.47, 0.942, 7.824], [2.057, 1.092, 12.692], [0.477, 1.61, 7.967], [4.698, 9.013, 7.372], [1.615, 8.083, 7.159], [8.329, 2.087, 17.483], [10.168, 5.756, 9.437], [4.222, 6.594, 6.653], [0.216, 4.104, 11.527], [7.741, 3.808, 10.905], [10.227, 4.294, 7.309], [6.672, 10.283, 8.687], [4.415, 9.162, 11.293], [3.478, 5.37, 12.86], [5.058, 1.201, 6.307], [8.708, 4.414, 13.252], [3.952, 9.093, 5.908], [9.928, 0.0, 9.776], [4.401, 7.62, 5.372], [2.312, 8.982, 5.95], [0.42, 6.954, 7.087], [1.394, 7.624, 13.242], [8.428, 6.353, 7.585], [4.318, 3.112, 9.697], [5.656, 6.439, 7.395], [0.531, 8.501, 10.946], [4.059, 3.789, 8.248], [3.437, 1.523, 11.997], [3.365, 1.955, 10.432], [7.177, 3.243, 9.479], [4.502, 2.638, 5.856], [7.608, 0.792, 7.788], [0.862, 3.185, 7.784], [8.03, 2.126, 8.659], [7.134, 7.594, 11.004], [4.158, 2.708, 12.804], [0.802, 4.932, 10.271], [9.959, 5.845, 7.826], [2.048, 3.235, 6.684], [8.39, 8.547, 10.802], [10.395, 0.1, 8.221], [6.739, 7.02, 9.577], [1.39, 3.783, 9.211], [3.802, 5.15, 6.052], [4.251, 9.781, 9.84], [4.44, 0.103, 12.244], [8.996, 0.065, 7.359], [0.555, 5.034, 14.064], [4.483, 4.284, 12.363], [0.916, 9.347, 7.96], [10.308, 4.003, 13.096], [5.792, 2.442, 9.746], [5.773, 8.364, 11.469], [6.688, 1.162, 6.472], [1.715, 6.148, 10.883], [2.917, 7.122, 7.568], [7.488, 6.351, 11.991], [0.782, 1.902, 17.982], [10.43, 5.513, 19.763], [9.481, 7.084, 17.518], [6.813, 0.305, 24.69], [5.548, 5.085, 16.052], [7.137, 7.479, 18.532], [8.743, 6.081, 23.05], [6.503, 1.91, 19.882], [4.699, 8.607, 18.852], [10.007, 4.041, 22.309], [1.516, 3.426, 20.083], [6.019, 10.27, 19.816], [8.573, 6.217, 19.124], [4.773, 0.428, 15.431], [9.592, 0.79, 18.351], [5.539, 6.899, 19.858], [0.192, 2.411, 21.362], [5.34, 5.882, 23.56], [9.094, 7.444, 20.82], [5.624, 2.346, 21.76], [6.498, 8.53, 20.789], [3.653, 9.473, 23.518], [4.273, 9.444, 16.776], [10.436, 5.99, 21.77], [7.679, 7.66, 22.344], [3.171, 8.718, 15.166], [10.078, 9.495, 17.593], [1.818, 0.609, 20.371], [6.725, 4.883, 24.534], [0.564, 4.53, 16.595], [0.445, 7.582, 22.814], [5.573, 9.924, 23.5], [0.877, 7.944, 17.86], [4.152, 10.439, 20.79], [7.487, 2.748, 22.6], [6.14, 6.263, 21.752], [9.417, 2.722, 19.75], [3.581, 7.749, 21.109], [2.065, 2.544, 22.435], [6.904, 5.129, 19.603], [2.817, 0.616, 22.263], [6.138, 7.952, 23.67], [8.594, 8.127, 15.052], [8.126, 8.729, 17.129], [2.852, 3.849, 17.879], [6.458, 0.337, 21.883], [4.699, 4.168, 22.537], [6.114, 3.352, 17.039], [3.586, 6.613, 24.062], [2.997, 4.131, 21.454], [6.153, 8.715, 16.34], [8.474, 10.078, 14.112], [8.622, 9.339, 22.961], [9.966, 0.873, 22.405], [3.577, 4.675, 15.507], [8.978, 2.468, 24.639], [5.064, 6.66, 14.771], [1.914, 5.707, 22.028], [4.533, 1.359, 23.086], [7.36, 3.324, 18.706], [7.384, 10.257, 18.311], [8.255, 0.997, 23.521], [8.84, 4.594, 17.928], [10.253, 9.375, 21.581], [8.379, 4.124, 23.735], [9.484, 10.444, 20.103], [1.003, 8.391, 19.942], [4.056, 2.638, 20.483], [2.536, 7.74, 22.818], [1.532, 9.671, 22.566], [2.892, 9.156, 19.831], [0.218, 3.858, 18.485], [2.249, 6.441, 18.07], [7.367, 5.89, 15.611], [5.575, 0.101, 13.847], [2.021, 2.117, 15.19], [6.655, 7.584, 14.847], [2.411, 9.343, 17.802], [6.038, 4.415, 12.902], [4.664, 0.588, 18.042], [4.814, 5.898, 17.721], [6.686, 9.098, 13.675], [0.51, 10.481, 14.539], [2.1, 3.722, 16.003], [2.94, 6.472, 14.494], [0.878, 7.483, 15.797], [3.876, 5.363, 19.915], [2.888, 1.824, 18.884], [9.673, 5.971, 15.559], [6.625, 1.192, 16.485], [1.391, 8.882, 14.69], [8.403, 0.017, 16.036]]}, "structure_after_r2SCAN": {"cell_angstrom": [10.5, 10.5, 30.0], "elements": "Si O O Si Si Si Si O O Si Si O Si O O O O O O Si O O Si O O O O Si O Si O Si O O O O O O Si O O O Si O Si O Si Si O Si O Si Si O O Si O O O O O O O Si O Si O O O O O O O O O O Hf O O O O O O Hf Hf O Hf Hf Hf Hf O Hf O O Hf Hf Hf O O O O O O Hf Hf O O O O O O O Hf O O Hf O O O O O Hf O Hf O O O O O O O Hf O Hf O Hf Hf O O O Hf O Hf Hf O O Ga O Ga O O O O O O Ga Yb O O Yb Yb Yb Ga O", "tags": "11100111110010101000110110011010100010101011100001110010100110110111010111121121121111111211121121112122112111212211122121112212122112112111221111111111111111111111", "positions_angstrom": [[1.292, 1.375, 14.073], [4.4, 4.342, 10.752], [3.341, 8.177, 11.604], [3.596, 3.694, 6.7], [5.059, 10.08, 8.52], [7.559, 4.669, 12.209], [3.648, 5.308, 18.463], [9.591, 10.13, 12.432], [10.615, 2.396, 13.595], [1.825, 7.562, 11.702], [6.963, 6.134, 8.287], [6.933, 4.547, 8.578], [9.869, 9.421, 11.031], [4.485, 0.013, 5.31], [7.304, 1.008, 14.201], [4.47, 0.942, 7.824], [2.196, 1.002, 12.733], [0.477, 1.61, 7.967], [4.698, 9.013, 7.372], [1.615, 8.083, 7.159], [8.588, 2.027, 17.577], [10.205, 5.758, 9.437], [4.222, 6.594, 6.653], [0.284, 4.108, 11.564], [7.794, 3.779, 10.867], [10.227, 4.294, 7.309], [6.672, 10.283, 8.687], [4.568, 9.132, 11.319], [3.553, 5.342, 12.947], [5.058, 1.201, 6.307], [8.731, 4.232, 13.224], [3.952, 9.093, 5.908], [9.984, -0.037, 9.79], [4.401, 7.62, 5.372], [2.312, 8.982, 5.95], [0.42, 6.954, 7.087], [1.614, 7.596, 13.314], [8.428, 6.353, 7.585], [4.318, 3.108, 9.71], [5.656, 6.439, 7.395], [0.741, 8.543, 11.015], [4.059, 3.789, 8.248], [3.556, 1.465, 12.024], [3.414, 1.914, 10.458], [7.183, 3.242, 9.471], [4.502, 2.638, 5.856], [7.608, 0.792, 7.788], [0.862, 3.185, 7.784], [8.03, 2.126, 8.659], [7.283, 7.56, 11.008], [4.247, 2.681, 12.809], [0.835, 4.938, 10.294], [9.959, 5.845, 7.826], [2.048, 3.235, 6.684], [8.594, 8.435, 10.793], [10.395, 0.1, 8.221], [6.795, 7.02, 9.586], [1.39, 3.783, 9.211], [3.802, 5.15, 6.052], [4.317, 9.749, 9.869], [4.59, 0.063, 12.278], [8.996, 0.065, 7.359], [0.512, 5.023, 14.119], [4.537, 4.263, 12.383], [0.916, 9.347, 7.96], [10.354, 3.954, 13.134], [5.798, 2.448, 9.739], [5.977, 8.419, 11.484], [6.688, 1.162, 6.472], [1.775, 6.136, 10.897], [2.917, 7.122, 7.568], [7.616, 6.29, 11.967], [1.066, 1.872, 18.087], [10.677, 5.449, 19.874], [9.756, 7.078, 17.672], [7.113, 0.288, 24.766], [5.758, 5.001, 16.136], [7.406, 7.428, 18.645], [9.043, 6.064, 23.126], [6.78, 1.898, 19.963], [4.968, 8.566, 18.949], [10.307, 4.024, 22.384], [1.81, 3.41, 20.171], [6.314, 10.262, 19.923], [8.843, 6.169, 19.234], [5.007, 0.365, 15.507], [9.874, 0.759, 18.458], [5.827, 6.887, 19.963], [0.5, 2.393, 21.453], [5.64, 5.864, 23.635], [9.373, 7.405, 20.906], [5.92, 2.345, 21.853], [6.778, 8.514, 20.882], [3.953, 9.456, 23.594], [4.534, 9.403, 16.873], [10.731, 5.968, 21.862], [7.979, 7.642, 22.419], [3.395, 8.687, 15.271], [10.353, 9.474, 17.683], [2.096, 0.601, 20.483], [7.025, 4.866, 24.609], [0.852, 4.461, 16.69], [0.745, 7.565, 22.89], [5.873, 9.907, 23.575], [1.143, 7.927, 17.968], [4.434, 10.412, 20.85], [7.787, 2.731, 22.676], [6.447, 6.242, 21.83], [9.714, 2.682, 19.826], [3.891, 7.726, 21.205], [2.365, 2.527, 22.51], [7.194, 5.071, 19.69], [3.117, 0.599, 22.338], [6.438, 7.935, 23.746], [8.825, 8.058, 15.195], [8.387, 8.697, 17.257], [3.157, 3.79, 17.975], [6.758, 0.32, 21.958], [4.999, 4.151, 22.612], [6.393, 3.312, 17.111], [3.886, 6.596, 24.137], [3.289, 4.109, 21.549], [6.397, 8.664, 16.477], [8.696, 9.986, 14.222], [8.922, 9.322, 23.037], [10.266, 0.856, 22.481], [3.817, 4.586, 15.57], [9.278, 2.451, 24.715], [5.27, 6.596, 14.885], [2.214, 5.69, 22.103], [4.833, 1.342, 23.162], [7.647, 3.291, 18.77], [7.679, 10.216, 18.431], [8.555, 0.98, 23.596], [9.129, 4.571, 17.997], [10.555, 9.362, 21.689], [8.679, 4.107, 23.81], [9.794, 10.399, 20.193], [1.299, 8.355, 20.033], [4.331, 2.588, 20.608], [2.836, 7.723, 22.893], [1.832, 9.654, 22.642], [3.187, 9.106, 19.928], [0.503, 3.827, 18.589], [2.482, 6.374, 18.184], [7.581, 5.809, 15.729], [5.787, -0.008, 13.913], [2.204, 2.047, 15.211], [6.884, 7.508, 14.995], [2.698, 9.277, 17.911], [6.103, 4.396, 12.862], [4.957, 0.545, 18.104], [5.062, 5.849, 17.786], [6.905, 8.989, 13.776], [0.662, 10.422, 14.583], [2.369, 3.601, 16.121], [3.153, 6.44, 14.626], [1.137, 7.415, 15.911], [4.16, 5.316, 20.009], [3.183, 1.785, 19.009], [9.882, 5.893, 15.76], [6.878, 1.159, 16.546], [1.6, 8.835, 14.786], [8.623, -0.048, 16.125]]}, "run_times": ["melt and quench of 2 cells with the learned potential PET-MAD, 64 runs (164 atoms): 2,583 to 5,877 s each on 4 vCPUs (AMD EPYC, Intel Xeon).", "r²SCAN relaxation in VASP, 128 runs (164 atoms): 961 to 6,635 s each on 16 vCPUs (AMD EPYC, Intel Xeon).", "HSE06 single point in VASP, 4 runs (164 atoms): 1,147 to 1,885 s each on 16 vCPUs (AMD EPYC, Intel Xeon)."]}